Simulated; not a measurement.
{"formula": "BaScSb", "space_group": "I4/mmm", "property": "a calculation that gave no result", "of": {"calculation": "magnetocrystalline anisotropy", "settings": {"functional": "r2SCAN", "self-consistent": false}}, "method": {"name": "magnetocrystalline anisotropy, for the crystal as relaxed in r²SCAN+rVV10", "program": "dft"}, "notes": ["The remaining notes are on the crystal's structure and ground state.", "r²SCAN+rVV10 can give a metal moments that are too large, or that the real one lacks, and can choose the wrong order."], "structure": {"cell": {"a": 4.721, "c": 17.571}, "sites": [["Ba", "4e", 0, 0, 0.1748], ["Sc", "4c", 0, 0.5, 0], ["Sb", "4e", 0, 0, 0.387]], "relaxed_in": "r²SCAN+rVV10", "starting_structure": "a calculated one from the Alexandria database"}, "ground_state": {"method": "r²SCAN+rVV10", "program": "dft", "energy_above_hull_meV_per_atom": 52, "magnetic_order": "ferromagnetic"}, "notes_on_the_results": {"notes": ["The anisotropy is not settled, since the spins' response to spin–orbit coupling could not be solved."]}, "run_times": {"this_calculation": ["r²SCAN single point with force-theorem magnetic anisotropy, stopped by an error (6 atoms, 243 k-points, spin-polarised): 20 s on 16 vCPUs (AMD EPYC)."]}}